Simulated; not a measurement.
{"formula": "Ta3AlC", "space_group": "Cmcm", "property": "plasma frequency and Fermi velocity", "method": {"name": "r²SCAN", "program": "The DFT code and BoltzTraP2 26.3.1", "known_error": "In our tests on 28 metals, its plasma frequencies missed the measured ones by 13% in the median and were mostly too high, most of all in the magnets Fe and FeSn, at 1.7 and 2.6 times the measured."}, "notes": ["BoltzTraP2 interpolated the bands from 264 irreducible k-points. The sums over the Fermi surface are at 300 K, without spin–orbit coupling. The plasma frequency is Drude's, unscreened. All electrons are taken to have one mean free path λ, which isn't calculated. Correlations that make electrons heavier are left out."], "structure": {"cell": {"a": 3.166, "b": 10.97, "c": 8.508}, "sites": [["Ta", "4c", 0, 0.0437, 0.25], ["Ta", "8f", 0, 0.3668, 0.0439], ["Al", "4c", 0, 0.744, 0.25], ["C", "4a", 0, 0, 0]], "relaxed_in": "r²SCAN", "starting_structure": "a calculated one from the Alexandria database"}, "values": {"plasma_frequency_eV": 3.6, "rms_fermi_velocity_1e5_m_per_s": 4.65, "resistivity_times_mean_free_path_1e-16_ohm_m2": 18.7, "lowest_plasma_frequency_eV": 2.35, "highest_plasma_frequency_eV": 4.09, "resistivity_times_mean_free_path_along_best_axis_1e-16_ohm_m2": 14.4, "resistivity_times_mean_free_path_along_worst_axis_1e-16_ohm_m2": 39.9}, "ground_state": {"method": "r²SCAN", "program": "dft", "energy_above_hull_meV_per_atom": 34, "magnetic_order": "none"}, "notes_on_the_results": {"notes": ["The plasma frequency is 4.09 eV along a, 4.08 along c and 2.35 along b, with a root mean square of 3.60.", "The resistivity times λ is 14.4 × 10⁻¹⁶ Ω m² along a, 15.1 along c and 39.9 along b, with a harmonic mean of 18.7."]}, "run_times": {"this_property": ["r²SCAN single point with band energies, 3 runs (10 atoms, 324 k-points): from 8 s (bands at 114 k-points) to 11 s (bands at 264 k-points) on 16 vCPUs (AMD EPYC), summing to 29 s.", "BoltzTraP2, band interpolation and Boltzmann transport, 2 runs (10 atoms, 7 bands): 5 s (114 irreducible k-points) and 5 s (264 irreducible k-points) on 4 vCPUs (Intel Xeon).", "Together these used 8.4 vCPU-minutes."]}}